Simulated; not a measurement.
{"formula": "V6PtGe", "space_group": "Pm-3", "property": "relaxed structure and formation energy", "method": {"name": "r²SCAN", "program": "dft", "known_error": "On magnetic metals in our tests, it missed measured formation enthalpies by 0.08 eV per atom and volumes by 2% on average. Its competing phases and elements may have used any of our builds. Put on one zero, their energies agreed within 0.13 meV per atom in nine of ten, but about one magnetic run in fifty ended in another state."}, "notes": ["A learned potential took the relaxation's first steps, and DFT finished it. No distortion of lower symmetry was looked for, except any that an order of spins or orbitals brings, so the crystal may be unstable against one.", "The values with spin–orbit coupling rest on a further run, with no atom moved and the spins started along c. All the others leave it out.", "The hull is built from a list of measured and predicted phases of these elements, in the same method. Most of those were relaxed by a learned potential and then loosely by DFT, which in a few left the potential's cell as it was.", "In our tests the cohesive energies of 22 transition metals missed by 0.4 eV per atom on average, and a compound carries its elements' errors in proportion.", "The states at the Fermi level are averaged over about 0.1 eV.", "The formation energy is relative to bcc V, fcc Pt and diamond Ge.", "Our list of phases has no other structure of this formula, so none was compared."], "caution": "Some of these results are doubtful; see the notes after them.", "structure": {"cell": {"a": 4.774}, "sites": [["V", "6f", 0.2498, 0, 0.5], ["Pt", "1a", 0, 0, 0], ["Ge", "1b", 0.5, 0.5, 0.5]], "relaxed_in": "r²SCAN", "before_relaxation": {"source": "a calculated one, made by putting other elements into a structure from the Materials Project or the Crystallography Open Database and relaxing it with the learned potential PET-OMat", "space_group": "Pm-3", "cell": {"a": 4.786}, "sites": [["V", "6f", 0.2503, 0, 0.5], ["Pt", "1a", 0, 0, 0], ["Ge", "1b", 0.5, 0.5, 0.5]]}}, "values": {"formation_energy_eV_per_atom": -0.42, "energy_above_hull_meV_per_atom": 17, "cohesive_energy_eV_per_atom": 5.12, "band_gap_eV": 0.0, "states_at_fermi_level_per_eV_per_atom": 1.1, "unenhanced_sommerfeld_coefficient_mJ_per_K2_per_mol_of_atoms": 2.6, "density_g_per_cm3": 8.75, "volume_Å3_per_atom": 13.6, "magnetic_order": "antiferromagnetic", "kind_of_order_is_decided_in_this_method": false, "net_moment_μB_per_formula_unit": 0.0, "formation_energy_with_spin_orbit_eV_per_atom": -0.428, "band_gap_with_spin_orbit_eV": 0.0, "states_at_fermi_level_with_spin_orbit_per_eV_per_atom": 1.08, "dimensions_of_bonding": 3, "is_polar": false, "nearest_neighbours_Å": {"V–V": 2.38, "V–Ge": 2.67, "V–Pt": 2.67}, "neighbours": {"V": "10 V (1 at 2.38, 1 at 2.39 and 8 at 2.92 Å), 2 Pt at 2.67 Å and 2 Ge at 2.67 Å", "Pt": "12 V at 2.67 Å [icosahedron]", "Ge": "12 V at 2.67 Å [icosahedron]"}, "lowest_mixture_of_other_formulas": [{"formula": "V3Ge", "space_group": "Pm-3n", "share_of_atoms": 0.5, "formation_energy_eV_per_atom": -0.384, "structure_is_from": "the Materials Project"}, {"formula": "V3Pt", "space_group": "Pm-3n", "share_of_atoms": 0.5, "formation_energy_eV_per_atom": -0.492, "structure_is_from": "the Materials Project"}], "energy_above_that_mixture_meV_per_atom": 17}, "notes_on_the_results": {"notes": ["The relaxed crystal is itself among the listed phases, one from OQMD.", "The magnetic order is undecided, since the lowest states are too close to rank with confidence. DFT often gives a metal weak moments that the real one lacks, so this one's may not be real.", "In its magnetic order, a distortion strains the crystal by up to 0.3% and shifts atoms by up to 0.01 Å, which is averaged out in the structure that is given."]}, "run_times": {"relaxation_and_ground_state": ["The learned potential PET-OMat, first guess at the structure, which DFT may not use (8 atoms): 6 s on 4 vCPUs (AMD EPYC).", "r²SCAN single point, 9 runs (8 atoms): from 8 s (432 k-points, light settings) to 47 s (432 k-points, spin-polarised, light settings) on 4 vCPUs (AMD EPYC), summing to 3.3 min.", "r²SCAN single point, 5 runs (spin-polarised): from 12 s (16 atoms, 6×6×6 k-mesh, light settings) to 47 s (16 atoms, 216 k-points, light settings) on 16 vCPUs (AMD EPYC), summing to 2.0 min.", "r²SCAN relaxation, 2 runs (8 atoms, 432 k-points): 11 s (4 steps) and 13 s (5 steps) on 4 vCPUs (AMD EPYC).", "r²SCAN relaxation (8 atoms, 432 k-points, spin-polarised, 8 steps): 31 s on 16 vCPUs (AMD EPYC).", "r²SCAN single point with band energies (8 atoms, 864 k-points, bands at 342 k-points, spin-polarised): 40 s on 16 vCPUs (AMD EPYC).", "r²SCAN single point with density of states (8 atoms, 6×6×6 k-mesh, 12×12×12 k-mesh for the density of states, spin-polarised): 17 s on 16 vCPUs (AMD EPYC).", "r²SCAN+SOC single point with density of states (8 atoms, 6×6×6 k-mesh, 12×12×12 k-mesh for the density of states): 12 min on 16 vCPUs (AMD EPYC).", "Together these used 4.4 vCPU-hours."]}}